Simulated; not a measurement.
{"series": "A free film of a compound in the phase α-PbO₂-type (Pbcn) with (100) faces, 8 layers of cations thick, at its crystal's own lattice, bare", "what_changes": "the compound", "about": "These values are gathered from the members' own records, and the series may have further members that aren't given here. A pair of members is compared in the methods that have both. The methods disagree on it if two put it in opposite orders, each by more than any stated margin, and it's otherwise too close to tell if one is within that margin. Signs are counted likewise. A percentage is null where the mean size is within the margin. Agreement between methods doesn't show that they're right.", "quantities": [{"quantity": "the mean surface energy of its two faces, in J/m²", "methods_and_checks": ["Single points, in VASP unless another code is named, on r²SCAN+rVV10 structures that the learned potential PET-MAD searched, at 0 K with static nuclei. One-shot HSE06 is HSE06's energy and levels on r²SCAN+rVV10's orbitals, without self-consistency. r²SCAN+rVV10's bare surface energies, as means over Wulff shapes, against 17 measured on oxides, nearly all by calorimetry on powders: 28% off on average (our mark is 25%), and 7 are too large in size; the changes between them are 79% off (mark 50%), and 37 of 49 go the right way. This missed our marks. The measurements disagree too: monoclinic ZrO2 has 3.45 J/m² by its heat of solution (Radha et al., 2009), and 1.93 by that of adsorbing water (Drazin and Castro, 2015). r²SCAN+rVV10's shifts of the outer atoms, against 18 from diffraction on TiO2, Al2O3, MgO and ZnO: 64% off on average (our mark is 40%), and 12 are too large in size; 16 of 18 have the right sign. This missed our marks. A search with twice the effort, from another seed, found a lower form, by over 0.02 J/m², in 0 of 40 bare films that keep their phase. The largest gain was 0.00 J/m², or 0% of their mean surface energy. The records give the forms so found, but a film with no such start may have missed as much."], "members": [{"member": "TiO2", "r²SCAN+rVV10": 1.725, "r²SCAN": 1.476, "PBEsol": 1.298, "LDA": 1.513, "one-shot HSE06": 1.281}, {"member": "SnO2", "r²SCAN+rVV10": 2.149, "r²SCAN": 1.92, "PBEsol": 1.724, "LDA": 1.937, "one-shot HSE06": 1.798}, {"member": "GeO2", "r²SCAN+rVV10": 2.104, "r²SCAN": 1.813, "PBEsol": 1.633, "LDA": 1.916, "one-shot HSE06": 1.642}], "agreement": {"margin": 0.02, "all methods": {"on_each_member's_sign": {"agree": 3, "disagree": 0}, "on_each_pair's_order": {"agree": 3, "disagree": 0}}, "r²SCAN against r²SCAN+rVV10": {"on_each_member's_sign": {"agree": 3, "disagree": 0}, "on_each_pair's_order": {"agree": 3, "disagree": 0}, "mean_difference": -0.256, "mean_absolute_difference_as_percent_of_the_mean_size": 12.9, "mean_absolute_difference_in_changes_between_members_as_percent_of_their_mean_size": 14.6}, "PBEsol against r²SCAN+rVV10": {"on_each_member's_sign": {"agree": 3, "disagree": 0}, "on_each_pair's_order": {"agree": 3, "disagree": 0}, "mean_difference": -0.441, "mean_absolute_difference_as_percent_of_the_mean_size": 22.1, "mean_absolute_difference_in_changes_between_members_as_percent_of_their_mean_size": 10.8}, "LDA against r²SCAN+rVV10": {"on_each_member's_sign": {"agree": 3, "disagree": 0}, "on_each_pair's_order": {"agree": 3, "disagree": 0}, "mean_difference": -0.204, "mean_absolute_difference_as_percent_of_the_mean_size": 10.2, "mean_absolute_difference_in_changes_between_members_as_percent_of_their_mean_size": 5.7}, "one-shot HSE06 against r²SCAN+rVV10": {"on_each_member's_sign": {"agree": 3, "disagree": 0}, "on_each_pair's_order": {"agree": 3, "disagree": 0}, "mean_difference": -0.419, "mean_absolute_difference_as_percent_of_the_mean_size": 21.0, "mean_absolute_difference_in_changes_between_members_as_percent_of_their_mean_size": 26.2}}}, {"quantity": "the film's energy over the compound's usual crystal, in meV per cation", "methods_and_checks": ["Single points, in VASP unless another code is named, on r²SCAN+rVV10 structures that the learned potential PET-MAD searched, at 0 K with static nuclei. One-shot HSE06 is HSE06's energy and levels on r²SCAN+rVV10's orbitals, without self-consistency. r²SCAN+rVV10's bare surface energies, as means over Wulff shapes, against 17 measured on oxides, nearly all by calorimetry on powders: 28% off on average (our mark is 25%), and 7 are too large in size; the changes between them are 79% off (mark 50%), and 37 of 49 go the right way. This missed our marks. The measurements disagree too: monoclinic ZrO2 has 3.45 J/m² by its heat of solution (Radha et al., 2009), and 1.93 by that of adsorbing water (Drazin and Castro, 2015). r²SCAN+rVV10's shifts of the outer atoms, against 18 from diffraction on TiO2, Al2O3, MgO and ZnO: 64% off on average (our mark is 40%), and 12 are too large in size; 16 of 18 have the right sign. This missed our marks. A search with twice the effort, from another seed, found a lower form, by over 0.02 J/m², in 0 of 40 bare films that keep their phase. The largest gain was 0.00 J/m², or 0% of their mean surface energy. The records give the forms so found, but a film with no such start may have missed as much."], "members": [{"member": "TiO2", "r²SCAN+rVV10": 334.8, "r²SCAN": 289.7, "PBEsol": 249.0, "LDA": 288.8, "one-shot HSE06": 259.7}, {"member": "SnO2", "r²SCAN+rVV10": 543.6, "r²SCAN": 499.2, "PBEsol": 445.4, "LDA": 489.7, "one-shot HSE06": 479.9}, {"member": "GeO2", "r²SCAN+rVV10": 516.8, "r²SCAN": 468.3, "PBEsol": 421.7, "LDA": 471.1, "one-shot HSE06": 440.6}], "agreement": {"margin": 3.0, "all methods": {"on_each_member's_sign": {"agree": 3, "disagree": 0}, "on_each_pair's_order": {"agree": 3, "disagree": 0}}, "r²SCAN against r²SCAN+rVV10": {"on_each_member's_sign": {"agree": 3, "disagree": 0}, "on_each_pair's_order": {"agree": 3, "disagree": 0}, "mean_difference": -46.0, "mean_absolute_difference_as_percent_of_the_mean_size": 9.9, "mean_absolute_difference_in_changes_between_members_as_percent_of_their_mean_size": 2.0}, "PBEsol against r²SCAN+rVV10": {"on_each_member's_sign": {"agree": 3, "disagree": 0}, "on_each_pair's_order": {"agree": 3, "disagree": 0}, "mean_difference": -93.0, "mean_absolute_difference_as_percent_of_the_mean_size": 20.0, "mean_absolute_difference_in_changes_between_members_as_percent_of_their_mean_size": 5.9}, "LDA against r²SCAN+rVV10": {"on_each_member's_sign": {"agree": 3, "disagree": 0}, "on_each_pair's_order": {"agree": 3, "disagree": 0}, "mean_difference": -48.5, "mean_absolute_difference_as_percent_of_the_mean_size": 10.4, "mean_absolute_difference_in_changes_between_members_as_percent_of_their_mean_size": 3.9}, "one-shot HSE06 against r²SCAN+rVV10": {"on_each_member's_sign": {"agree": 3, "disagree": 0}, "on_each_pair's_order": {"agree": 3, "disagree": 0}, "mean_difference": -71.7, "mean_absolute_difference_as_percent_of_the_mean_size": 15.4, "mean_absolute_difference_in_changes_between_members_as_percent_of_their_mean_size": 6.0}}}, {"quantity": "the film's gap, in eV", "methods_and_checks": ["Single points, in VASP unless another code is named, on r²SCAN+rVV10 structures that the learned potential PET-MAD searched, at 0 K with static nuclei. One-shot HSE06 is HSE06's energy and levels on r²SCAN+rVV10's orbitals, without self-consistency. The crystals' ionisation energies in HSE06, one-shot or self-consistent, against 9 from photoemission on oxides and GaN: 7% off on average (our mark is 10%), and 3 are too large in size; the changes between them are 71% off (mark 50%), and 24 of 27 go the right way. This missed our marks. A search with twice the effort, from another seed, found a lower form, by over 0.02 J/m², in 0 of 40 bare films that keep their phase. The largest gain was 0.00 J/m², or 0% of their mean surface energy. The records give the forms so found, but a film with no such start may have missed as much. One-shot gaps are wider than self-consistent ones by 10% in TiO2, 32% in CeO2, and within 5% of them in our other compounds that had both."], "members": [{"member": "TiO2", "r²SCAN+rVV10": 3.04, "one-shot HSE06": 4.62}, {"member": "SnO2", "r²SCAN+rVV10": 1.65, "one-shot HSE06": 2.69}, {"member": "GeO2", "r²SCAN+rVV10": 2.4, "one-shot HSE06": 3.58}], "agreement": {"margin": 0.05, "one-shot HSE06 against r²SCAN+rVV10": {"on_each_member's_sign": {"agree": 3, "disagree": 0}, "on_each_pair's_order": {"agree": 3, "disagree": 0}, "mean_difference": 1.27, "mean_absolute_difference_as_percent_of_the_mean_size": 53.6, "mean_absolute_difference_in_changes_between_members_as_percent_of_their_mean_size": 38.8}}}, {"quantity": "the crystal's ionisation energy through the film's faces, as their mean, in eV", "methods_and_checks": ["Single points, in VASP unless another code is named, on r²SCAN+rVV10 structures that the learned potential PET-MAD searched, at 0 K with static nuclei. One-shot HSE06 is HSE06's energy and levels on r²SCAN+rVV10's orbitals, without self-consistency. The crystals' ionisation energies in HSE06, one-shot or self-consistent, against 9 from photoemission on oxides and GaN: 7% off on average (our mark is 10%), and 3 are too large in size; the changes between them are 71% off (mark 50%), and 24 of 27 go the right way. This missed our marks. A search with twice the effort, from another seed, found a lower form, by over 0.02 J/m², in 0 of 40 bare films that keep their phase. The largest gain was 0.00 J/m², or 0% of their mean surface energy. The records give the forms so found, but a film with no such start may have missed as much. One-shot gaps are wider than self-consistent ones by 10% in TiO2, 32% in CeO2, and within 5% of them in our other compounds that had both."], "members": [{"member": "TiO2", "r²SCAN+rVV10": 8.16, "one-shot HSE06": 8.83}, {"member": "SnO2", "r²SCAN+rVV10": 8.9, "one-shot HSE06": 9.75}, {"member": "GeO2", "r²SCAN+rVV10": 9.26, "one-shot HSE06": 10.09}], "agreement": {"margin": 0.05, "one-shot HSE06 against r²SCAN+rVV10": {"on_each_member's_sign": {"agree": 3, "disagree": 0}, "on_each_pair's_order": {"agree": 3, "disagree": 0}, "mean_difference": 0.783, "mean_absolute_difference_as_percent_of_the_mean_size": 8.9, "mean_absolute_difference_in_changes_between_members_as_percent_of_their_mean_size": 16.4}}}, {"quantity": "the mean surface stress, in N/m", "methods_and_checks": ["Single points, in VASP unless another code is named, on r²SCAN+rVV10 structures that the learned potential PET-MAD searched, at 0 K with static nuclei. One-shot HSE06 is HSE06's energy and levels on r²SCAN+rVV10's orbitals, without self-consistency. It hasn't been checked against measurements. A search with twice the effort, from another seed, found a lower form, by over 0.02 J/m², in 0 of 40 bare films that keep their phase. The largest gain was 0.00 J/m², or 0% of their mean surface energy. The records give the forms so found, but a film with no such start may have missed as much."], "members": [{"member": "TiO2", "r²SCAN+rVV10": -3.47}, {"member": "SnO2", "r²SCAN+rVV10": -2.21}, {"member": "GeO2", "r²SCAN+rVV10": -3.1}]}]}